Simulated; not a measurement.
{"formula": "Co3FeSe4", "space_group": "Cm", "property": "infrared spectrum", "method": {"name": "r²SCAN+U (U = 2.3 eV on Co and 2.5 eV on Fe), from the harmonic vibrations at Γ and the Born charges, with those charges from Berry phases, and with the electronic permittivity in HSE06", "program": "dft", "known_error": "In our tests of r²SCAN on 200 measured infrared and Raman lines of 41 crystals, half of the frequencies were within 1.6% and nine in ten within 7%, soft ones worst, but no intensity was compared with a measurement; none of those tests was on a magnet or was in r²SCAN+U."}, "notes": ["By symmetry, the optical modes are 3A2, seen in Raman spectra alone; and 6A1 + 6B1 + 6B2, seen in both Raman and infrared spectra.", "Only a few kinds of bond are examined in naming a mode's motion, so it may also stretch others.", "The magnetic order has less symmetry than the atoms, and the modes are averaged over its domains, so any splitting that it causes is left out.", "The lines are at their harmonic, transverse frequencies. Stability away from Γ wasn't calculated. Intensities are areas, averaged over directions and for a mole of the formula as it's written. A relative one has the largest as 100, and is null where symmetry forbids the line. Brackets give the direction of the field that is absorbed. Only the main shares of the kinetic energy are given.", "HSE06, or a U, can also open a gap in a crystal that is really a metal, and an insulator's response then doesn't apply to it.", "The remaining notes are on the crystal's structure and ground state.", "r²SCAN can give a metal moments that are too large, or that the real one lacks, and can choose the wrong order."], "caution": "Some of these results are doubtful; see the notes after them.", "structure": {"cell": {"a": 7.896, "b": 7.897, "c": 5.4, "beta": 91.39}, "sites": [["Co", "2a", 0, 0, 0], ["Co", "4b", 0.2312, 0.2527, 0.4992], ["Fe", "2a", 0.9783, 0, 0.5001], ["Se", "2a", 0.2404, 0, 0.747], ["Se", "2a", 0.7342, 0, 0.7578], ["Se", "4b", 0.4784, 0.2474, 0.2461]], "relaxed_in": "r²SCAN", "starting_structure": "a calculated one from the Alexandria database"}, "values": {"infrared_active_lines": 18, "strongest_line_cm-1": 224, "its_intensity_km_per_mol": 230, "total_intensity_km_per_mol": 949, "highest_polar_longitudinal_frequency_cm-1": 274, "lines": [{"frequency_cm-1": 75, "symmetry": "B1 (∥ a)", "relative_intensity": 0, "raman_active": true, "kinetic_energy": "Co 51%, Se 49%"}, {"frequency_cm-1": 78, "symmetry": "B2 (∥ b)", "relative_intensity": 0, "raman_active": true, "kinetic_energy": "Co 54%, Se 46%"}, {"frequency_cm-1": 78, "symmetry": "A2", "relative_intensity": null, "raman_active": true, "kinetic_energy": "Se 52%, Co 48%"}, {"frequency_cm-1": 110, "symmetry": "A1 (∥ c)", "relative_intensity": 3, "raman_active": true, "kinetic_energy": "Se 69%, Fe 24%"}, {"frequency_cm-1": 112, "symmetry": "B2 (∥ b)", "relative_intensity": 2, "raman_active": true, "kinetic_energy": "Se 72%, Fe 21%"}, {"frequency_cm-1": 112, "symmetry": "B1 (∥ a)", "relative_intensity": 0, "raman_active": true, "kinetic_energy": "Se 75%, Fe 16%"}, {"frequency_cm-1": 152, "symmetry": "A1 (∥ c)", "relative_intensity": 31, "raman_active": true, "kinetic_energy": "Co 59%, Fe 29%"}, {"frequency_cm-1": 156, "symmetry": "B1 (∥ a)", "relative_intensity": 27, "raman_active": true, "kinetic_energy": "Co 55%, Fe 38%"}, {"frequency_cm-1": 160, "symmetry": "B2 (∥ b)", "relative_intensity": 12, "raman_active": true, "kinetic_energy": "Co 69%, Fe 21%"}, {"frequency_cm-1": 170, "symmetry": "A1 (∥ c)", "relative_intensity": 1, "raman_active": true, "kinetic_energy": "Se 99%"}, {"frequency_cm-1": 171, "symmetry": "A2", "relative_intensity": null, "raman_active": true, "kinetic_energy": "Se 100%"}, {"frequency_cm-1": 182, "symmetry": "A1 (∥ c)", "relative_intensity": 5, "raman_active": true, "kinetic_energy": "Se 97%"}, {"frequency_cm-1": 189, "symmetry": "B2 (∥ b)", "relative_intensity": 20, "raman_active": true, "kinetic_energy": "Co 50%, Se 48%", "motion": "stretches Co–Se"}, {"frequency_cm-1": 203, "symmetry": "A2", "relative_intensity": null, "raman_active": true, "kinetic_energy": "Co 52%, Se 48%", "motion": "stretches Co–Se"}, {"frequency_cm-1": 208, "symmetry": "B1 (∥ a)", "relative_intensity": 10, "raman_active": true, "kinetic_energy": "Co 50%, Se 50%", "motion": "stretches Co–Se"}, {"frequency_cm-1": 224, "symmetry": "B2 (∥ b)", "relative_intensity": 100, "raman_active": true, "kinetic_energy": "Co 61%, Se 38%", "motion": "stretches Co–Se"}, {"frequency_cm-1": 229, "symmetry": "B1 (∥ a)", "relative_intensity": 88, "raman_active": true, "kinetic_energy": "Co 61%, Se 36%", "motion": "stretches Co–Se"}, {"frequency_cm-1": 229, "symmetry": "A1 (∥ c)", "relative_intensity": 87, "raman_active": true, "kinetic_energy": "Co 62%, Se 37%", "motion": "stretches Co–Se"}, {"frequency_cm-1": 256, "symmetry": "B1 (∥ a)", "relative_intensity": 8, "raman_active": true, "kinetic_energy": "Co 42%, Fe 32%, Se 26%", "motion": "stretches Fe–Se and Co–Se"}, {"frequency_cm-1": 262, "symmetry": "A1 (∥ c)", "relative_intensity": 5, "raman_active": true, "kinetic_energy": "Co 36%, Fe 35%, Se 28%", "motion": "stretches Fe–Se and Co–Se"}, {"frequency_cm-1": 270, "symmetry": "B2 (∥ b)", "relative_intensity": 13, "raman_active": true, "kinetic_energy": "Fe 45%, Se 29%, Co 26%", "motion": "stretches Fe–Se"}]}, "ground_state": {"method": "r²SCAN", "program": "dft", "energy_above_hull_meV_per_atom": 39, "magnetic_order": "ferrimagnetic", "kind_of_order_is_decided_in_this_method": false}, "notes_on_the_results": {"notes": ["Those differ slightly, which adds to the error of any difference between the runs, and can by itself fail a check.", "In r²SCAN the gap is under 0.3 eV, so the crystal was relaxed again in r²SCAN+U, with a U of 2.3 eV on Co and 2.5 eV on Fe. These results are for that crystal, and the structure that is given is the one from which it began. The new cell is 9.8% larger, with the space group Cmm2, and its gap on the k-mesh is 1.24 eV. Any axes, sites and symmetries in these results are that group's. The field's k-mesh was a little too coarse. So HSE06's response is corrected by half of the change that PBEsol+U shows from that mesh to a converged one, since HSE06's electronic permittivity changed by about that share in our tests. Uncorrected, the mean electronic permittivity is 6.83. In our tests HSE06's electronic permittivity was 5% below the measured one in MnO, and 7 to 25% below PBEsol+U's in four oxides.", "The second strongest line, at 229 cm⁻¹, is 88% as strong as the strongest, so a small error could make them change places.", "The Born charges, as means over directions and each element's atoms, are 1.56 for Co, 1.52 for Fe and −1.55 for Se. A line's dipole needn't follow from the mean Born charges, since their principal values run from 0.90 to 2.61 for Co and from −2.02 to −0.81 for Se.", "In r²SCAN+U the crystal relaxed again into space group Cmm2, with a volume 10% larger than the given structure's. So the given structure's own values may differ.", "The crystal has no gap in r²SCAN, and a separate run found one of 1.42 eV in HSE06.", "The remaining notes are on the crystal's structure and ground state.", "The crystal's relaxation began in space group P-43m with 8 atoms in the primitive cell, and didn't keep that symmetry.", "The magnetic order is undecided, since the lowest states are too close to rank with confidence.", "The ground state's bands, in r²SCAN, touch or overlap only slightly, and that functional can close a real gap."]}, "run_times": {"this_property": ["r²SCAN+U single point, 4 runs (8 atoms, spin-polarised): from 16 s (30 k-points, light settings) to 47 s (48 k-points) on 4 vCPUs (Intel Xeon), summing to 1.9 min.", "r²SCAN+U search for the lowest filling of the orbitals, 2 runs (8 atoms, 16 k-points, spin-polarised, light settings): 53 s to 3.7 min each on 4 vCPUs (Intel Xeon).", "r²SCAN+U relaxation, 3 runs (8 atoms, spin-polarised): from 32 s (96 k-points, 4 steps) to 42 s (108 k-points, 7 steps) on 16 vCPUs (Intel Xeon), summing to 1.9 min.", "r²SCAN+U single point with band energies, 3 runs (8 atoms, 200 k-points, spin-polarised): from 23 s (bands at 16 k-points) to 42 s (bands at 107 k-points) on 16 vCPUs (Intel Xeon), summing to 91 s.", "r²SCAN+U finite-difference Γ-point phonons with their ground state (8 atoms, 96 k-points, spin-polarised): 26 min on 16 vCPUs (Intel Xeon).", "r²SCAN+U single point with Berry-phase polarisation (8 atoms, 5×5×5 k-mesh, spin-polarised): 3.9 min on 4 vCPUs (Intel Xeon).", "r²SCAN+U single point with Berry-phase polarisation, 6 runs (8 atoms, 5×5×5 k-mesh, spin-polarised): 1.7 to 2.9 min each on 16 vCPUs (Intel Xeon), summing to 13 min.", "r²SCAN+U single point with Berry-phase polarisation, 14 runs (8 atoms, 5×5×5 k-mesh, spin-polarised): 20 to 66 s each on 16 vCPUs, summing to 9.8 min.", "r²SCAN+U single point with Berry-phase polarisation, 8 runs (8 atoms, 5×5×5 k-mesh, spin-polarised): 84 to 91 s each on 4 vCPUs (Intel Xeon), summing to 12 min.", "HSE06 single point (8 atoms, 30 k-points, spin-polarised): 18 min on 16 vCPUs (Intel Xeon).", "HSE06 DFPT permittivity and Born charges with their ground state (8 atoms, 30 k-points, spin-polarised): 1.8 h on 32 vCPUs (Intel Xeon).", "PBEsol+U single point, 5 runs (8 atoms, spin-polarised): from 14 s (30 k-points, light settings) to 64 s (200 k-points) on 4 vCPUs (Intel Xeon), summing to 2.2 min.", "PBEsol+U search for the lowest filling of the orbitals, 2 runs (8 atoms, 16 k-points, spin-polarised, light settings): 13 to 40 s each on 4 vCPUs (Intel Xeon).", "PBEsol+U single point with band energies (8 atoms, 200 k-points, bands at 188 k-points, spin-polarised): 23 s on 16 vCPUs (AMD EPYC).", "PBEsol+U single point with band energies (8 atoms, 200 k-points, bands at 15 k-points, spin-polarised): 85 s on 4 vCPUs (Intel Xeon).", "PBEsol+U DFPT permittivity and Born charges with their ground state, 2 runs (8 atoms, spin-polarised): 3.2 min (30 k-points) and 7.4 min (128 k-points, 360-point k-mesh for the field's response in a reduced basis) on 16 vCPUs (Intel Xeon).", "Together these used 80 vCPU-hours."]}}